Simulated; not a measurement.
{"formula": "MgNi5As3", "space_group": "Cmcm", "property": "relaxed structure and formation energy", "method": {"name": "r²SCAN", "program": "dft", "known_error": "On compounds other than oxides and halides in our tests, it missed measured formation enthalpies by 0.06 eV per atom and volumes by 1.6% on average. Its competing phases and elements may have used any of our builds. Put on one zero, their energies agreed within 0.13 meV per atom in nine of ten, but about one magnetic run in fifty ended in another state."}, "notes": ["A learned potential took the relaxation's first steps, and DFT finished it. No distortion of lower symmetry was looked for, except any that an order of spins or orbitals brings, so the crystal may be unstable against one.", "The hull is built from a list of measured and predicted phases of these elements, in the same method. Most of those were relaxed by a learned potential and then loosely by DFT, which in a few left the potential's cell as it was.", "In our tests the cohesive energies of 22 transition metals missed by 0.4 eV per atom on average, and a compound carries its elements' errors in proportion.", "The states at the Fermi level are averaged over about 0.1 eV.", "A label such as Ni1 counts that element's sites, in the structure's order.", "The formation energy is relative to hcp Mg, ferromagnetic fcc Ni and black As (not its usual form).", "Our list of phases has no other structure of this formula, so none was compared."], "structure": {"cell": {"a": 3.57, "b": 12.417, "c": 11.605}, "sites": [["Mg", "4c", 0, 0.084, 0.25], ["Ni", "4a", 0, 0, 0], ["Ni", "8f", 0, 0.1961, 0.562], ["Ni", "8f", 0, 0.4479, 0.1437], ["As", "4c", 0, 0.8628, 0.25], ["As", "8f", 0, 0.3788, 0.5514]], "relaxed_in": "r²SCAN", "before_relaxation": {"source": "a calculated one from the Alexandria database", "space_group": "Cmcm", "cell": {"a": 3.603, "b": 12.601, "c": 11.684}, "sites": [["Mg", "4c", 0, 0.0793, 0.25], ["Ni", "4a", 0, 0, 0], ["Ni", "8f", 0, 0.1962, 0.5598], ["Ni", "8f", 0, 0.444, 0.1431], ["As", "4c", 0, 0.8596, 0.25], ["As", "8f", 0, 0.3792, 0.5541]]}}, "values": {"formation_energy_eV_per_atom": -0.297, "energy_above_hull_meV_per_atom": 46, "cohesive_energy_eV_per_atom": 4.03, "band_gap_eV": 0.0, "states_at_fermi_level_per_eV_per_atom": 0.47, "unenhanced_sommerfeld_coefficient_mJ_per_K2_per_mol_of_atoms": 1.1, "density_g_per_cm3": 7.0, "volume_Å3_per_atom": 14.29, "magnetic_order": "none", "dimensions_of_bonding": 3, "is_polar": false, "nearest_neighbours_Å": {"Ni–As": 2.27, "Mg–As": 2.75}, "neighbours": {"Mg": "5 As (1 at 2.75 and 4 at 2.95 Å) and 6 Ni (4 at 2.75 and 2 at 3.08 Å)", "Ni1": "4 As at 2.41 Å, 6 Ni (4 at 2.53 and 2 at 2.54 Å) and 2 Mg at 3.08 Å", "Ni2": "4 As (1 at 2.27, 1 at 2.30 and 2 at 2.40 Å) and 5 Ni (1 at 2.54, 2 at 2.66 and 2 at 2.70 Å) [NiAs₄ tetrahedron, angles 96 to 113°]", "Ni3": "4 As (1 at 2.40, 2 at 2.41 and 1 at 2.42 Å), 5 Ni (1 at 2.47, 2 at 2.53 and 2 at 2.70 Å) and 2 Mg at 2.75 Å", "As1": "6 Ni (2 at 2.30 and 4 at 2.41 Å) and 1 Mg at 2.75 Å", "As2": "7 Ni at 2.27 to 2.42 Å and 2 Mg at 2.95 Å"}, "shortest_distances_of_other_pairs_Å": {"Mg–Mg": 3.57}, "lowest_mixture_of_other_formulas": [{"formula": "Ni12As5", "space_group": "I4/m", "share_of_atoms": 0.66, "formation_energy_eV_per_atom": -0.224, "structure_is_by_analogy": true}, {"formula": "Mg3As2", "space_group": "Ia-3", "share_of_atoms": 0.185, "formation_energy_eV_per_atom": -0.794, "structure_is_from": "the Materials Project"}, {"formula": "Ni11As8", "space_group": "P4_12_12", "share_of_atoms": 0.154, "formation_energy_eV_per_atom": -0.309, "structure_is_from": "the Materials Project"}], "energy_above_that_mixture_meV_per_atom": 46}, "notes_on_the_results": {"notes": ["Through its 5 As, Mg shares edges with 2 Mg and 8 Ni, and corners with 18 Ni. Through its 4 As, Ni1 shares edges with 2 Mg and 8 Ni, and corners with 4 Mg and 8 Ni (Ni–As–Ni 130 to 131°). Through its 4 As, Ni2 shares edges with 1 Mg and 5 Ni, and corners with 5 Mg and 13 Ni (Ni–As–Ni 96 to 150°). Through its 4 As, Ni3 shares edges with 2 Mg and 6 Ni, and corners with 2 Mg and 10 Ni (Ni–As–Ni 95 to 150°).", "The relaxed crystal is itself among the listed phases, one built by analogy with a form of SrNi₅As₃.", "No lower state came from starting with parallel or opposed spins."]}, "run_times": {"relaxation_and_ground_state": ["The learned potential PET-OMat, first guess at the structure, which DFT may not use (18 atoms): 11 s on 4 vCPUs (Intel Xeon).", "r²SCAN single point, 2 runs (18 atoms): 41 s (180 k-points, light settings) and 61 s (48 k-points, spin-polarised) on 4 vCPUs (Intel Xeon).", "r²SCAN single point, 12 runs (18 atoms): from 16 s to 45 s (both of those: 180 k-points, spin-polarised, light settings) on 16 vCPUs, summing to 5.9 min.", "r²SCAN relaxation (18 atoms, 180 k-points, 6 steps): 42 s on 16 vCPUs (Intel Xeon).", "r²SCAN single point with band energies (18 atoms, 192 k-points, bands at 181 k-points): 45 s on 16 vCPUs (Intel Xeon).", "Together these used 2.1 vCPU-hours."]}}